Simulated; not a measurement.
{"formula": "LaAcNb2O8", "space_group": "I-4", "property": "refractive index and optical absorption", "method": {"name": "r²SCAN by independent particles, moved to HSE06's gap, without excitons, local fields, phonons or spin–orbit coupling", "program": "dft", "known_error": "In our tests on 54 crystals with direct gaps over 1.2 eV, it missed the refractive index measured below the gap by 3% on average, while Abbe numbers were about a quarter too high, and absorption near the edge was often only half the measured."}, "notes": ["r²SCAN misplaces the f levels of La, so the transitions from or to them are unreliable.", "The onsets share the error of HSE06's gap. In our tests on 35 oxides of early transition metals to which it gave over 4 eV, HSE06's gap was always wider than the measured one, mostly an edge of absorption, by 1.0 eV on average.", "Coordinates of k are in the reciprocal axes of the conventional cell.", "The remaining notes are on the crystal's structure and ground state.", "In a wide-gap oxide of Ti, V, Nb, Ta, Mo or W, the gap in r²SCAN is typically 0 to 15% below the measured edge of absorption, by our tests."], "values": {"refractive_index_at_long_wavelengths": 2.03, "electronic_permittivity": 4.12, "refractive_index_at_589_nm": 2.07, "refractive_index_at_589_nm_by_polarisation": {"across c": 2.09, "along c": 2.03}, "birefringence_at_long_wavelengths": 0.053, "birefringence_at_589_nm": 0.057, "abbe_number": 39, "onset_of_direct_absorption_at_1_per_μm_eV": 5.94, "onset_above_band_gap_eV": 0.12, "onset_of_direct_absorption_at_10_per_μm_eV": 6.05, "direct_absorption_at_589_nm_per_μm": 0, "efficiency_of_an_ideal_solar_cell_0.5_μm_thick_by_direct_absorption_percent": 0.0}, "structure": {"cell": {"a": 5.464, "c": 11.836}, "sites": [["La", "2a", 0, 0, 0], ["Ac", "2c", 0, 0.5, 0.25], ["Nb", "2b", 0, 0, 0.5], ["Nb", "2d", 0, 0.5, 0.75], ["O", "8g", 0.1502, 0.2563, 0.836], ["O", "8g", 0.1605, 0.7587, 0.4168]], "relaxed_in": "r²SCAN", "starting_structure": "a calculated one from the Alexandria database"}, "ground_state": {"method": "r²SCAN", "program": "dft", "energy_above_hull_meV_per_atom": 5, "magnetic_order": "none"}, "notes_on_the_results": {"notes": ["Every transition is moved up by 1.08 eV, which makes the least direct gap 5.86 eV, as in HSE06. The band gap in HSE06 is 5.83 eV, and without phonons nothing is absorbed between the two.", "The transition across r²SCAN's least direct gap, at the zone-boundary point k = (0, 0, 1), is weak: its Kane energy 2|p|²/m is 0.30 eV, as a mean over polarisations (0.45 across c and 0.00 along c). That is summed over the 2 transitions within about 0.03 eV of the lowest. The first transition at that point whose mean Kane energy is 1 eV or more lies 0.59 eV higher.", "Some polarisation reaches 1 per μm at 5.92 eV, and at 6.05 eV all of them do, a spread of 0.12 eV. By axis, it is first reached at 5.92 eV across c and 6.05 eV along c.", "Up to 13 eV, the mean ε₂, smoothed by 0.1 eV, has peaks of 5.9 at 6.8 eV and 6.7 at 9.4 eV.", "Spin–orbit coupling, which is left out, narrows the band gap by 0.08 eV, but hardly changes the least direct one."]}, "run_times": {"this_property": ["HSE06 single point with band energies (12 atoms, 32 k-points, bands at 5 k-points): 26 s on 16 vCPUs (Intel Xeon).", "r²SCAN single point with independent-particle optics, 2 runs (12 atoms, 5×5×5 k-mesh): 31 s (1 k-point for the optics, 58 empty bands) and 4.5 min (72 empty bands, k·p interpolation between the k-points) on 4 vCPUs (Intel Xeon).", "Together these used 27 vCPU-minutes."]}}